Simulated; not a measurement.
{"material": "amorphous SiO₂/largely crystalline HfO₂ with an oxide layer of 75% Tc and 25% Be", "family": "dipole layers between amorphous silica and largely crystalline hafnia", "design": {"dopant": "Be", "codopant": "Tc", "share": 75}, "added_cations_1e14_per_cm2": {"Be": 1.81, "Tc": 5.44}, "method": "Learned potentials made this structure. NEP89 quenched the two films, and PET-MAD relaxed them, and then, with every mass set to 25 u, melted the middle of the stack at 5000 K, held it at 3200 K for 4.5 ps, cooled it to 1400 K in 9 ps and then to 100 K, and relaxed it. r²SCAN at 500 eV (PAW, Γ point, dipole correction) then relaxed it for up to 12 steps, towards 0.12 eV/Å. Atoms tagged 0 stayed where the potentials put them, and those tagged 2 moved as one body. The undoped stacks' and crystalline oxides' values were calculated beforehand in the DFT code, with the same PAW files. A threshold shift is the vacuum step of a blank, which is the same stack with a layer of HfO₂, less this stack's. In trials with Tc alone, no chain of bonds joined the silica to the hafnia in 8 of 11 cells. The shift of such a cell is that of two separate faces with the oxide between them, and not of a bonded gate stack.", "check_against_measurements": "This method missed its check: for six elements, differences between mean shifts were 0.32 V off, where 0.25 was allowed and predicting no change gives 0.44. That supports a large change's direction, and not its size. The other quantities are unchecked. No measured shift was compared for Be. No measured shift was compared for Tc.", "limits": "There is no silicon channel, gate metal or fixed charge, and the layer was put at the interface by hand. The potentials have no explicit long-range electrostatics. PET-MAD's energies favour large dipoles more than r²SCAN's do, so it probably exaggerates differences between layers. The slab's free faces can set its gap. The melt's height is fixed by an assumed volume for each oxide, which the added thickness mostly repeats.", "note": "This is one small glass. Its step scatters from glass to glass by 0.6 to 1.2 V, depending on the layer, so only the mean of many is a prediction. A state's shares are as the DFT code divides it among the atoms, and another division would give other shares.", "zero_of_the_shifts": "The blank only adds HfO₂ to HfO₂, which should shift nothing, yet its vacuum step lies 0.26 ± 0.05 V from that of the stack with no layer, for an unknown cause. So the zero of these shifts is unsure by about that much, and those from the blank were mostly more negative than the measured ones.", "r2SCAN": {"vacuum_step_hafnia_less_silica_eV": -1.635, "slab_gap_eV": 0.338, "highest_filled_state_shares": {"Si": 0.05, "O": 0.93, "Hf": 0.0, "Tc": 0.0, "Be": 0.01}, "lowest_empty_state_shares": {"Si": 0.02, "O": 0.48, "Hf": 0.0, "Tc": 0.5, "Be": 0.0}, "threshold_shift_V": -0.386, "largest_force_left_eV_per_angstrom": 0.875, "dopants": {"Be": {"effective_coordination_number": 2.98, "oxygen_bond_angstrom": 1.546, "share_of_its_oxygens_on_Si": 0.5, "share_of_its_oxygens_on_Hf": 0.5}, "Tc": {"effective_coordination_number": 3.83, "oxygen_bond_angstrom": 1.712, "share_of_its_oxygens_on_Si": 0.12, "share_of_its_oxygens_on_Hf": 0.33}}, "Si_O_Si_bridges": 45, "oxygens_on_one_Si": 6, "O_O_bonds": 0}, "structure_from_the_learned_potentials": {"cell_angstrom": [10.5, 10.5, 31.0], "elements": "Si O O Si O O Si O O O O O O O O O O O Si Si O Si O O O O Si Si O O Si O O Si Si O Si O Si Si O O O O Si Si O O O O O O O Si Si O O O Si Si Si O O Si O O O Si O O O Si O Hf Hf O Hf O O O Hf O O Hf O O O O O O Hf Hf Hf O O O O Hf O Hf Hf O O Hf Hf O O Hf O Hf Hf O Hf O Hf O Hf O O O O O Hf O O Hf O O O Hf O O O O O O O O O O O Hf O Hf O O O Tc O O O Be O Tc O Be O O O O O Tc Tc O O O Tc O O O O O O Tc O", "tags": "1101100101110010011011110110010001000101000001111001001000110110100010101112221221122122211212112222111212211222211211112211221211212112212211121111111111111111111111111111111", "positions_angstrom": [[4.106, 9.655, 11.375], [3.326, 6.79, 9.638], [6.627, 9.704, 5.336], [9.562, 1.518, 11.913], [7.532, 6.829, 11.695], [6.718, 4.893, 7.53], [4.509, 2.993, 8.243], [5.881, 2.946, 9.123], [7.6, 8.615, 7.628], [0.421, 0.745, 12.278], [4.974, 6.015, 11.471], [6.935, 10.389, 9.626], [5.556, 5.339, 5.193], [1.045, 4.351, 5.853], [4.113, 9.788, 9.782], [8.348, 3.036, 8.193], [1.243, 9.675, 5.467], [7.731, 4.734, 10.042], [0.775, 5.872, 10.911], [0.204, 8.68, 6.243], [3.752, 8.204, 11.873], [6.886, 0.434, 11.119], [2.926, 0.125, 11.891], [0.511, 7.093, 9.861], [4.457, 6.346, 7.312], [8.408, 0.388, 11.669], [3.564, 6.704, 11.249], [7.862, 9.688, 6.413], [9.864, 2.401, 6.156], [1.134, 4.428, 10.273], [4.021, 10.445, 8.353], [7.293, 3.114, 5.745], [2.915, 6.08, 5.22], [0.748, 2.946, 9.809], [3.371, 5.82, 8.375], [4.822, 3.277, 6.663], [7.117, 3.914, 8.774], [8.971, 8.728, 9.78], [1.555, 5.878, 6.109], [8.111, 3.448, 13.764], [3.652, 4.265, 8.792], [3.831, 10.454, 5.232], [1.917, 5.953, 7.69], [3.85, 1.557, 8.442], [6.113, 4.17, 6.191], [1.522, 0.405, 11.141], [6.289, 7.877, 9.819], [7.768, 4.482, 12.657], [6.44, 1.895, 11.794], [1.891, 1.73, 6.085], [5.171, 9.845, 7.371], [1.75, 1.744, 10.246], [8.015, 0.734, 6.901], [0.844, 2.901, 6.59], [8.248, 5.463, 11.445], [9.223, 9.119, 5.735], [2.683, 10.059, 7.517], [0.941, 3.118, 8.203], [0.049, 8.586, 9.43], [7.422, 8.808, 9.234], [2.395, 0.167, 6.03], [2.096, 6.204, 11.82], [3.984, 0.066, 18.308], [8.362, 2.306, 6.722], [0.962, 9.665, 10.26], [4.749, 7.971, 5.313], [0.517, 7.113, 5.852], [4.431, 6.442, 5.698], [9.862, 5.596, 11.649], [0.293, 8.938, 7.85], [9.846, 2.471, 10.6], [5.069, 9.499, 5.772], [6.503, 0.094, 14.384], [6.68, 2.036, 21.699], [3.914, 0.362, 20.469], [3.79, 9.117, 23.988], [4.907, 7.368, 24.277], [6.272, 0.365, 25.749], [4.246, 9.193, 15.953], [3.788, 5.622, 23.988], [4.905, 0.367, 24.274], [7.736, 7.426, 21.829], [9.476, 4.102, 18.073], [7.57, 9.111, 25.377], [3.79, 2.119, 23.986], [10.441, 7.229, 22.146], [9.04, 5.614, 23.989], [6.316, 2.111, 23.791], [8.715, 0.361, 25.799], [10.346, 8.945, 20.228], [9.251, 7.294, 20.436], [2.322, 9.115, 25.381], [1.367, 5.559, 21.712], [3.466, 3.869, 25.8], [8.455, 1.997, 20.458], [5.211, 3.854, 22.152], [8.714, 3.86, 25.798], [4.904, 3.87, 24.274], [8.719, 7.363, 25.805], [7.567, 2.11, 25.375], [1.132, 4.477, 18.62], [2.276, 7.244, 14.865], [8.58, 9.661, 16.989], [2.319, 2.117, 25.376], [3.989, 7.448, 20.363], [1.023, 3.868, 25.75], [9.041, 9.111, 23.988], [1.251, 9.118, 21.571], [8.718, 4.119, 15.171], [10.159, 7.363, 24.28], [10.155, 3.862, 24.275], [1.07, 9.106, 23.797], [7.57, 5.612, 25.377], [0.461, 2.983, 19.886], [6.539, 9.072, 21.71], [3.471, 7.37, 25.807], [1.372, 2.167, 21.609], [7.729, 0.179, 21.827], [5.374, 2.089, 20.215], [5.182, 0.353, 22.147], [6.318, 9.109, 23.793], [6.278, 7.363, 25.751], [4.063, 3.77, 20.488], [6.726, 7.64, 17.083], [6.273, 3.866, 25.749], [2.319, 5.618, 25.38], [2.396, 0.381, 21.877], [1.066, 2.111, 23.792], [1.989, 3.137, 17.23], [9.137, 3.896, 20.547], [6.317, 5.613, 23.792], [2.456, 7.252, 21.695], [1.067, 5.611, 23.795], [10.396, 3.9, 22.162], [7.662, 3.856, 21.965], [3.465, 0.369, 25.799], [9.039, 2.11, 23.985], [5.191, 9.104, 20.244], [1.028, 7.362, 25.756], [1.024, 0.367, 25.75], [10.381, 0.566, 21.984], [6.566, 5.623, 21.669], [5.181, 7.383, 22.145], [10.155, 0.362, 24.275], [10.038, 7.048, 15.166], [1.823, 9.172, 17.146], [4.219, 1.587, 13.741], [5.847, 1.366, 13.522], [0.045, 5.621, 20.085], [4.385, 3.912, 18.308], [3.942, 4.416, 15.595], [6.18, 6.906, 11.016], [8.513, 1.815, 16.8], [3.721, 3.308, 16.832], [2.526, 3.866, 21.973], [9.034, 0.753, 21.242], [9.304, 7.181, 18.14], [2.692, 9.151, 20.121], [1.011, 4.826, 14.481], [7.689, 8.708, 19.578], [7.983, 5.548, 20.151], [8.039, 8.34, 17.859], [3.476, 9.129, 17.434], [5.088, 5.652, 20.276], [6.83, 3.877, 17.31], [4.468, 1.869, 16.4], [8.377, 3.475, 16.84], [2.541, 5.2, 19.825], [1.208, 5.822, 17.141], [9.143, 2.337, 13.254], [5.605, 10.162, 11.931], [3.923, 7.605, 18.239], [2.856, 2.115, 20.13], [1.013, 6.257, 15.374], [6.704, 2.794, 14.333]]}, "structure_after_r2SCAN": {"cell_angstrom": [10.5, 10.5, 31.0], "elements": "Si O O Si O O Si O O O O O O O O O O O Si Si O Si O O O O Si Si O O Si O O Si Si O Si O Si Si O O O O Si Si O O O O O O O Si Si O O O Si Si Si O O Si O O O Si O O O Si O Hf Hf O Hf O O O Hf O O Hf O O O O O O Hf Hf Hf O O O O Hf O Hf Hf O O Hf Hf O O Hf O Hf Hf O Hf O Hf O Hf O O O O O Hf O O Hf O O O Hf O O O O O O O O O O O Hf O Hf O O O Tc O O O Be O Tc O Be O O O O O Tc Tc O O O Tc O O O O O O Tc O", "tags": "1101100101110010011011110110010001000101000001111001001000110110100010101112221221122122211212112222111212211222211211112211221211212112212211121111111111111111111111111111111", "positions_angstrom": [[4.074, 9.64, 11.361], [3.328, 6.793, 9.639], [6.627, 9.704, 5.336], [9.559, 1.536, 11.927], [7.548, 6.787, 11.717], [6.718, 4.893, 7.53], [4.509, 2.993, 8.243], [5.881, 2.948, 9.118], [7.6, 8.615, 7.628], [0.379, 0.687, 12.26], [4.984, 6.005, 11.459], [6.946, 10.421, 9.595], [5.556, 5.339, 5.193], [1.045, 4.351, 5.853], [4.099, 9.775, 9.777], [8.348, 3.036, 8.193], [1.243, 9.675, 5.467], [7.723, 4.696, 10.073], [0.768, 5.854, 10.919], [0.204, 8.68, 6.243], [3.765, 8.19, 11.878], [6.831, 0.488, 11.069], [2.914, 0.117, 11.911], [0.47, 7.069, 9.869], [4.457, 6.346, 7.312], [8.294, 0.511, 11.743], [3.569, 6.688, 11.247], [7.862, 9.688, 6.413], [9.864, 2.401, 6.156], [1.147, 4.411, 10.29], [4.021, 10.445, 8.353], [7.293, 3.114, 5.745], [2.915, 6.08, 5.22], [0.752, 2.939, 9.805], [3.371, 5.82, 8.375], [4.822, 3.277, 6.663], [7.117, 3.914, 8.774], [8.986, 8.784, 9.791], [1.555, 5.878, 6.109], [8.124, 3.396, 13.802], [3.652, 4.265, 8.792], [3.831, 10.454, 5.232], [1.917, 5.953, 7.69], [3.85, 1.557, 8.442], [6.113, 4.17, 6.191], [1.507, 0.382, 11.139], [6.318, 7.921, 9.875], [7.765, 4.44, 12.707], [6.242, 1.96, 11.639], [1.891, 1.73, 6.085], [5.171, 9.845, 7.371], [1.739, 1.727, 10.258], [8.015, 0.734, 6.901], [0.844, 2.901, 6.59], [8.25, 5.416, 11.474], [9.223, 9.119, 5.735], [2.683, 10.059, 7.517], [0.941, 3.118, 8.203], [0.056, 8.575, 9.425], [7.44, 8.828, 9.232], [2.395, 0.167, 6.03], [2.094, 6.206, 11.814], [3.824, 0.046, 18.592], [8.362, 2.306, 6.722], [0.998, 9.63, 10.255], [4.749, 7.971, 5.313], [0.517, 7.113, 5.852], [4.431, 6.442, 5.698], [9.865, 5.544, 11.669], [0.293, 8.938, 7.85], [9.847, 2.466, 10.607], [5.069, 9.499, 5.772], [5.414, 0.285, 14.352], [6.575, 1.95, 22.015], [3.814, 0.29, 20.76], [3.704, 9.028, 24.287], [4.822, 7.279, 24.576], [6.187, 0.276, 26.048], [3.717, 9.126, 16.244], [3.703, 5.533, 24.288], [4.819, 0.278, 24.573], [7.631, 7.342, 22.134], [9.318, 4.109, 18.159], [7.485, 9.022, 25.677], [3.704, 2.03, 24.286], [10.347, 7.131, 22.443], [8.955, 5.525, 24.288], [6.231, 2.022, 24.09], [8.629, 0.272, 26.099], [10.253, 8.853, 20.54], [9.145, 7.219, 20.762], [2.237, 9.026, 25.681], [1.267, 5.474, 22.013], [3.38, 3.78, 26.1], [8.338, 1.91, 20.776], [5.107, 3.77, 22.429], [8.629, 3.771, 26.098], [4.819, 3.781, 24.574], [8.634, 7.274, 26.105], [7.482, 2.022, 25.674], [0.978, 4.431, 18.914], [1.663, 7.477, 15.118], [8.598, 9.849, 17.492], [2.234, 2.029, 25.676], [3.893, 7.374, 20.642], [0.938, 3.779, 26.05], [8.956, 9.022, 24.287], [1.16, 9.042, 21.871], [8.57, 3.988, 15.282], [10.073, 7.274, 24.579], [10.069, 3.774, 24.574], [0.985, 9.017, 24.097], [7.484, 5.523, 25.677], [0.315, 2.932, 20.138], [6.438, 9.002, 22.01], [3.386, 7.281, 26.107], [1.269, 2.085, 21.886], [7.64, 0.103, 22.18], [5.268, 1.993, 20.53], [5.09, 0.258, 22.441], [6.233, 9.02, 24.093], [6.192, 7.274, 26.05], [3.961, 3.678, 20.754], [6.594, 8.012, 17.431], [6.188, 3.777, 26.048], [2.234, 5.529, 25.68], [2.304, 0.313, 22.176], [0.981, 2.022, 24.092], [1.899, 3.151, 17.525], [9.015, 3.811, 20.89], [6.232, 5.524, 24.092], [2.361, 7.154, 21.964], [0.982, 5.523, 24.094], [10.309, 3.811, 22.459], [7.559, 3.777, 22.299], [3.38, 0.28, 26.098], [8.954, 2.021, 24.284], [5.094, 9.021, 20.52], [0.943, 7.273, 26.055], [0.938, 0.278, 26.049], [10.286, 0.495, 22.266], [6.443, 5.542, 21.965], [5.086, 7.299, 22.427], [10.07, 0.273, 24.575], [9.532, 6.799, 15.682], [1.484, 9.168, 17.729], [3.997, 2.34, 13.384], [5.481, 1.61, 13.328], [-0.083, 5.544, 20.377], [4.432, 3.614, 18.55], [3.815, 4.588, 16.038], [6.206, 6.891, 11.024], [7.641, 2.14, 17.212], [3.612, 3.291, 17.073], [2.427, 3.789, 22.247], [8.923, 0.671, 21.56], [9.1, 7.205, 18.464], [2.593, 9.08, 20.426], [0.796, 4.886, 14.791], [7.612, 8.78, 19.981], [7.866, 5.455, 20.457], [7.966, 8.505, 18.257], [3.159, 9.1, 17.817], [4.972, 5.562, 20.548], [6.714, 4.649, 17.406], [4.259, 1.95, 16.324], [8.05, 3.742, 17.019], [2.428, 5.079, 20.061], [1.035, 5.842, 17.445], [9.219, 2.357, 13.295], [5.555, 10.243, 11.9], [3.697, 7.559, 18.537], [2.737, 2.033, 20.415], [0.648, 6.282, 15.727], [6.7, 2.637, 14.238]]}, "run_times": ["melt and quench of 2 cells with the learned potential PET-MAD, 64 runs (175 atoms): 2,237 to 7,540 s each on 4 vCPUs (AMD EPYC, Intel Xeon).", "r²SCAN relaxation, 126 runs (175 atoms): 213 to 1,659 s each on 16 vCPUs (AMD EPYC, Intel Xeon).", "HSE06 single point, 3 runs (175 atoms): 982 to 1,616 s each on 16 vCPUs (AMD EPYC, Intel Xeon)."]}